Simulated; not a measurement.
{"material": "amorphous Sc₀.₉P₀.₁O₁.₆ on GaN", "family": "amorphous insulators on GaN and silicon carbide", "design": {"channel": "GaN", "host": "Sc", "guest": "P", "share": 0.1, "nitrogen": 0}, "what": "one periodic stack of amorphous Sc₀.₉P₀.₁O₁.₆ and GaN(0001), with two interfaces", "formula": "Ga120Sc38H18N120O76P4", "method": "Quenched from the melt with the learned potential PET-MAD, and partly relaxed in r²SCAN with the channel's inner planes held. The barriers use this stack's line-up, HSE06 edges for the channel, and dielectric-dependent PBE0 edges for the vibrating glass. The channel is two mirrored halves, whose backs are capped with hydrogen and face each other across a gap.", "check_against_measurements": {"summary": "Barriers for holes were compared with 18 photoemission values from three groups, mostly of simple oxides on GaN. A change of insulator within one group's values was 0.63 eV off, against 1.03 eV for predicting no change, but among the metal oxides alone it was hardly better than predicting no change. Barriers for electrons failed the same check (1.6 eV off, no better than no change), and oxynitrides, the interface's own dipole and the other properties are unchecked.", "properties": {"barrier for holes": {"bar": "missed, with an error in a change of 0.63 eV, where 0.5 was allowed and predicting no change gives 1.03", "least_change_taken_as_resolved": "0.65 eV"}}, "failed": {"barrier for electrons": "an error in a change of 1.63 eV, against a bar of 0.50 and 1.60 for predicting no change"}}, "known_limit": "Against 12 measured cases on GaN and SiC, ten of this method's conduction edges were within about 0.8 eV, as often high as low. MgO's was about 3 eV too low, and that of an oxide of Al and Ti 1.5 eV too high. So a change in the barrier for electrons between insulators was no better than predicting none.", "caveats": ["By our own rule, a cell is partly crystallised if its cations' strongest Bragg peak is over half a perfect crystal's. Glassy ones have 0.15 to 0.4 of it, and some lie between.", "The hybrid's gaps of these glasses can miss those of real films by about 2 eV either way. Silica's is 9.9 eV against a measured 8.9 (Afanas'ev and Stesmans, 2000), and MgO's barriers on GaN are 2.3 eV for holes and 0.1 for electrons, against a measured 1.2 and 2.8 (Supardan and colleagues, 2019)."], "quench_ps": 13.8, "partly_crystallised": false, "strongest_bragg_peak_of_the_cations": 0.253, "barriers_ev": {"electrons": 1.918, "holes": 1.283}, "r2scan_gap_at_one_k_point_ev": 2.429, "largest_force_left_ev_angstrom": 0.237, "structure_from_learned_potential": {"lattice_angstrom": [[9.567, 5.524, 0.0], [-9.567, 5.524, 0.0], [0.0, 0.0, 44.451]], "sites_fractional": [["Ga", 0.9985, 0.4983, 0.6321], ["Ga", 0.1662, 0.8318, 0.6345], ["Ga", 0.9937, 0.0017, 0.6316], ["Ga", 0.1674, 0.3323, 0.6325], ["Ga", 0.3303, 0.6666, 0.6316], ["Ga", 0.3334, 0.1653, 0.6334], ["Ga", 0.4998, 0.5012, 0.6231], ["Ga", 0.6608, 0.8262, 0.6293], ["Ga", 0.499, 0.0001, 0.632], ["Ga", 0.6666, 0.3394, 0.6307], ["Ga", 0.8357, 0.6695, 0.6323], ["Ga", 0.8305, 0.168, 0.6275], ["N", 0.164, 0.6665, 0.6172], ["N", 0.3311, 0.9985, 0.6178], ["N", 0.1655, 0.1634, 0.618], ["N", 0.3319, 0.5009, 0.6165], ["N", 0.4973, 0.8332, 0.6163], ["N", 0.495, 0.3313, 0.616], ["N", 0.6697, 0.6644, 0.615], ["N", 0.8271, 0.9966, 0.6159], ["N", 0.6628, 0.1697, 0.6169], ["N", 0.8353, 0.5037, 0.6165], ["N", 0.002, 0.838, 0.6186], ["N", 0.0022, 0.3339, 0.6167], ["Ga", 0.166, 0.6672, 0.5734], ["Ga", 0.3324, 0.9991, 0.5738], ["Ga", 0.1669, 0.1659, 0.5736], ["Ga", 0.3312, 0.5003, 0.572], ["Ga", 0.4991, 0.8335, 0.5728], ["Ga", 0.499, 0.3309, 0.5719], ["Ga", 0.6691, 0.6677, 0.5713], ["Ga", 0.833, 0.9993, 0.5722], ["Ga", 0.6651, 0.1666, 0.5727], ["Ga", 0.8343, 0.501, 0.573], ["Ga", 0.0013, 0.8342, 0.5738], ["Ga", 0.0012, 0.3346, 0.5728], ["N", 0.0, 0.5, 0.5584], ["N", 0.1667, 0.8333, 0.5584], ["N", 0.0, 0.0, 0.5584], ["N", 0.1667, 0.3333, 0.5584], ["N", 0.3333, 0.6667, 0.5584], ["N", 0.3333, 0.1667, 0.5584], ["N", 0.5, 0.5, 0.5584], ["N", 0.6667, 0.8333, 0.5584], ["N", 0.5, 0.0, 0.5584], ["N", 0.6667, 0.3333, 0.5584], ["N", 0.8333, 0.6667, 0.5584], ["N", 0.8333, 0.1667, 0.5584], ["Ga", 0.0, 0.5, 0.5144], ["Ga", 0.1667, 0.8333, 0.5144], ["Ga", 0.0, 0.0, 0.5144], ["Ga", 0.1667, 0.3333, 0.5144], ["Ga", 0.3333, 0.6667, 0.5144], ["Ga", 0.3333, 0.1667, 0.5144], ["Ga", 0.5, 0.5, 0.5144], ["Ga", 0.6667, 0.8333, 0.5144], ["Ga", 0.5, 0.0, 0.5144], ["Ga", 0.6667, 0.3333, 0.5144], ["Ga", 0.8333, 0.6667, 0.5144], ["Ga", 0.8333, 0.1667, 0.5144], ["N", 0.1667, 0.6667, 0.5], ["N", 0.3333, 1.0, 0.5], ["N", 0.1667, 0.1667, 0.5], ["N", 0.3333, 0.5, 0.5], ["N", 0.5, 0.8333, 0.5], ["N", 0.5, 0.3333, 0.5], ["N", 0.6667, 0.6667, 0.5], ["N", 0.8333, 1.0, 0.5], ["N", 0.6667, 0.1667, 0.5], ["N", 0.8333, 0.5, 0.5], ["N", 0.0, 0.8333, 0.5], ["N", 1.0, 0.3333, 0.5], ["Ga", 0.1667, 0.6667, 0.4559], ["Ga", 0.3333, 1.0, 0.4559], ["Ga", 0.1667, 0.1667, 0.4559], ["Ga", 0.3333, 0.5, 0.4559], ["Ga", 0.5, 0.8333, 0.4559], ["Ga", 0.5, 0.3333, 0.4559], ["Ga", 0.6667, 0.6667, 0.4559], ["Ga", 0.8333, 1.0, 0.4559], ["Ga", 0.6667, 0.1667, 0.4559], ["Ga", 0.8333, 0.5, 0.4559], ["Ga", 0.0, 0.8333, 0.4559], ["Ga", 1.0, 0.3333, 0.4559], ["N", 0.0, 0.5, 0.4415], ["N", 0.1667, 0.8333, 0.4415], ["N", 0.0, 0.0, 0.4415], ["N", 0.1667, 0.3333, 0.4415], ["N", 0.3333, 0.6667, 0.4415], ["N", 0.3333, 0.1667, 0.4415], ["N", 0.5, 0.5, 0.4415], ["N", 0.6667, 0.8333, 0.4415], ["N", 0.5, 0.0, 0.4415], ["N", 0.6667, 0.3333, 0.4415], ["N", 0.8333, 0.6667, 0.4415], ["N", 0.8333, 0.1667, 0.4415], ["Ga", 0.0, 0.5, 0.3975], ["Ga", 0.1667, 0.8333, 0.3975], ["Ga", 0.0, 0.0, 0.3975], ["Ga", 0.1667, 0.3333, 0.3975], ["Ga", 0.3333, 0.6667, 0.3975], ["Ga", 0.3333, 0.1667, 0.3975], ["Ga", 0.5, 0.5, 0.3975], ["Ga", 0.6667, 0.8333, 0.3975], ["Ga", 0.5, 0.0, 0.3975], ["Ga", 0.6667, 0.3333, 0.3975], ["Ga", 0.8333, 0.6667, 0.3975], ["Ga", 0.8333, 0.1667, 0.3975], ["N", 0.1667, 0.6667, 0.3831], ["N", 0.3333, 1.0, 0.3831], ["N", 0.1667, 0.1667, 0.3831], ["N", 0.3333, 0.5, 0.3831], ["N", 0.5, 0.8333, 0.3831], ["N", 0.5, 0.3333, 0.3831], ["N", 0.6667, 0.6667, 0.3831], ["N", 0.8333, 1.0, 0.3831], ["N", 0.6667, 0.1667, 0.3831], ["N", 0.8333, 0.5, 0.3831], ["N", 0.0, 0.8333, 0.3831], ["N", 1.0, 0.3333, 0.3831], ["H", 0.3333, 1.0, 0.3601], ["H", 0.1667, 0.1667, 0.3601], ["H", 0.3333, 0.5, 0.3601], ["H", 0.5, 0.8333, 0.3601], ["H", 0.6667, 0.6667, 0.3601], ["H", 0.6667, 0.1667, 0.3601], ["H", 0.8333, 0.5, 0.3601], ["H", 0.0, 0.8333, 0.3601], ["H", 1.0, 0.3333, 0.3601], ["Ga", 0.0039, 0.499, 0.9989], ["Ga", 0.1697, 0.8336, 0.9994], ["Ga", 0.9986, 0.999, 0.9994], ["Ga", 0.1699, 0.3352, 0.0012], ["Ga", 0.3382, 0.667, 0.0], ["Ga", 0.3349, 0.1648, 0.0024], ["Ga", 0.5039, 0.4989, 0.0003], ["Ga", 0.6679, 0.8312, 0.0002], ["Ga", 0.502, 0.9981, 0.0018], ["Ga", 0.6722, 0.3306, 0.9999], ["Ga", 0.835, 0.6635, 0.9984], ["Ga", 0.838, 0.1667, 0.0031], ["N", 0.1697, 0.6656, 0.0138], ["N", 0.3335, 0.9975, 0.0155], ["N", 0.1666, 0.1653, 0.0147], ["N", 0.3388, 0.5013, 0.0147], ["N", 0.5025, 0.8318, 0.015], ["N", 0.5051, 0.3327, 0.0143], ["N", 0.6713, 0.6662, 0.0143], ["N", 0.8333, 0.9964, 0.0153], ["N", 0.6686, 0.1656, 0.0153], ["N", 0.8368, 0.4982, 0.0138], ["N", 0.0006, 0.832, 0.013], ["N", 0.0046, 0.3363, 0.0154], ["Ga", 0.167, 0.6664, 0.0579], ["Ga", 0.3328, 0.9991, 0.0589], ["Ga", 0.1661, 0.1663, 0.0585], ["Ga", 0.3344, 0.5006, 0.0585], ["Ga", 0.5004, 0.8328, 0.0586], ["Ga", 0.5012, 0.3337, 0.0584], ["Ga", 0.6679, 0.6669, 0.0581], ["Ga", 0.8333, 0.9989, 0.0588], ["Ga", 0.6667, 0.1669, 0.0589], ["Ga", 0.8341, 0.5, 0.0579], ["Ga", 1.0, 0.8331, 0.0576], ["Ga", 0.0011, 0.3347, 0.0589], ["N", 0.0, 0.5, 0.0728], ["N", 0.1667, 0.8333, 0.0728], ["N", 0.0, 0.0, 0.0728], ["N", 0.1667, 0.3333, 0.0728], ["N", 0.3333, 0.6667, 0.0728], ["N", 0.3333, 0.1667, 0.0728], ["N", 0.5, 0.5, 0.0728], ["N", 0.6667, 0.8333, 0.0728], ["N", 0.5, 0.0, 0.0728], ["N", 0.6667, 0.3333, 0.0728], ["N", 0.8333, 0.6667, 0.0728], ["N", 0.8333, 0.1667, 0.0728], ["Ga", 0.0, 0.5, 0.1169], ["Ga", 0.1667, 0.8333, 0.1169], ["Ga", 0.0, 0.0, 0.1169], ["Ga", 0.1667, 0.3333, 0.1169], ["Ga", 0.3333, 0.6667, 0.1169], ["Ga", 0.3333, 0.1667, 0.1169], ["Ga", 0.5, 0.5, 0.1169], ["Ga", 0.6667, 0.8333, 0.1169], ["Ga", 0.5, 0.0, 0.1169], ["Ga", 0.6667, 0.3333, 0.1169], ["Ga", 0.8333, 0.6667, 0.1169], ["Ga", 0.8333, 0.1667, 0.1169], ["N", 0.1667, 0.6667, 0.1313], ["N", 0.3333, 1.0, 0.1313], ["N", 0.1667, 0.1667, 0.1313], ["N", 0.3333, 0.5, 0.1313], ["N", 0.5, 0.8333, 0.1313], ["N", 0.5, 0.3333, 0.1313], ["N", 0.6667, 0.6667, 0.1313], ["N", 0.8333, 1.0, 0.1313], ["N", 0.6667, 0.1667, 0.1313], ["N", 0.8333, 0.5, 0.1313], ["N", 0.0, 0.8333, 0.1313], ["N", 1.0, 0.3333, 0.1313], ["Ga", 0.1667, 0.6667, 0.1753], ["Ga", 0.3333, 1.0, 0.1753], ["Ga", 0.1667, 0.1667, 0.1753], ["Ga", 0.3333, 0.5, 0.1753], ["Ga", 0.5, 0.8333, 0.1753], ["Ga", 0.5, 0.3333, 0.1753], ["Ga", 0.6667, 0.6667, 0.1753], ["Ga", 0.8333, 1.0, 0.1753], ["Ga", 0.6667, 0.1667, 0.1753], ["Ga", 0.8333, 0.5, 0.1753], ["Ga", 0.0, 0.8333, 0.1753], ["Ga", 1.0, 0.3333, 0.1753], ["N", 0.0, 0.5, 0.1897], ["N", 0.1667, 0.8333, 0.1897], ["N", 0.0, 0.0, 0.1897], ["N", 0.1667, 0.3333, 0.1897], ["N", 0.3333, 0.6667, 0.1897], ["N", 0.3333, 0.1667, 0.1897], ["N", 0.5, 0.5, 0.1897], ["N", 0.6667, 0.8333, 0.1897], ["N", 0.5, 0.0, 0.1897], ["N", 0.6667, 0.3333, 0.1897], ["N", 0.8333, 0.6667, 0.1897], ["N", 0.8333, 0.1667, 0.1897], ["Ga", 0.0, 0.5, 0.2337], ["Ga", 0.1667, 0.8333, 0.2337], ["Ga", 0.0, 0.0, 0.2337], ["Ga", 0.1667, 0.3333, 0.2337], ["Ga", 0.3333, 0.6667, 0.2337], ["Ga", 0.3333, 0.1667, 0.2337], ["Ga", 0.5, 0.5, 0.2337], ["Ga", 0.6667, 0.8333, 0.2337], ["Ga", 0.5, 0.0, 0.2337], ["Ga", 0.6667, 0.3333, 0.2337], ["Ga", 0.8333, 0.6667, 0.2337], ["Ga", 0.8333, 0.1667, 0.2337], ["N", 0.1667, 0.6667, 0.2481], ["N", 0.3333, 1.0, 0.2481], ["N", 0.1667, 0.1667, 0.2481], ["N", 0.3333, 0.5, 0.2481], ["N", 0.5, 0.8333, 0.2481], ["N", 0.5, 0.3333, 0.2481], ["N", 0.6667, 0.6667, 0.2481], ["N", 0.8333, 1.0, 0.2481], ["N", 0.6667, 0.1667, 0.2481], ["N", 0.8333, 0.5, 0.2481], ["N", 0.0, 0.8333, 0.2481], ["N", 1.0, 0.3333, 0.2481], ["H", 0.3333, 1.0, 0.2711], ["H", 0.1667, 0.1667, 0.2711], ["H", 0.3333, 0.5, 0.2711], ["H", 0.5, 0.8333, 0.2711], ["H", 0.6667, 0.6667, 0.2711], ["H", 0.6667, 0.1667, 0.2711], ["H", 0.8333, 0.5, 0.2711], ["H", 0.0, 0.8333, 0.2711], ["H", 1.0, 0.3333, 0.2711], ["O", 0.3504, 0.8118, 0.8587], ["Sc", 0.8301, 0.5292, 0.6967], ["Sc", 0.0708, 0.1709, 0.808], ["Sc", 0.6331, 0.0261, 0.8083], ["Sc", 0.5208, 0.3175, 0.7022], ["O", 0.956, 0.1778, 0.7158], ["O", 0.845, 0.8185, 0.8421], ["O", 0.1852, 0.1257, 0.8992], ["O", 0.1803, 0.6815, 0.9105], ["O", 0.203, 0.0619, 0.7927], ["O", 0.4949, 0.9813, 0.6735], ["Sc", 0.3223, 0.21, 0.7608], ["O", 0.8521, 0.1715, 0.9626], ["O", 0.6092, 0.9554, 0.8548], ["Sc", 0.1455, 0.7482, 0.8685], ["P", 0.4859, 0.8176, 0.8678], ["Sc", 0.7729, 0.652, 0.8666], ["O", 0.3902, 0.3702, 0.7264], ["O", 0.9413, 0.0102, 0.6736], ["Sc", 0.8931, 0.324, 0.8086], ["O", 0.1407, 0.8028, 0.7673], ["O", 0.5321, 0.5161, 0.959], ["O", 0.8472, 0.6959, 0.6736], ["O", 0.8583, 0.9593, 0.896], ["O", 0.8376, 0.124, 0.8195], ["Sc", 0.7431, 0.7572, 0.7026], ["O", 0.7348, 0.3364, 0.7247], ["O", 0.3535, 0.6723, 0.9576], ["O", 0.7552, 0.122, 0.9091], ["O", 0.4394, 0.1627, 0.8382], ["O", 0.6405, 0.608, 0.9034], ["Sc", 0.449, 0.5587, 0.8195], ["O", 0.8478, 0.847, 0.7414], ["Sc", 0.9388, 0.3723, 0.7278], ["O", 0.9729, 0.7459, 0.8904], ["O", 0.6237, 0.7657, 0.6683], ["O", 0.3485, 0.5107, 0.9086], ["O", 0.1904, 0.9517, 0.8575], ["Sc", 0.3457, 0.8406, 0.9334], ["O", 0.0914, 0.3707, 0.819], ["Sc", 0.6646, 0.4845, 0.9349], ["O", 0.3136, 0.3982, 0.8493], ["Sc", 0.4968, 0.8112, 0.6933], ["Sc", 0.1276, 0.3607, 0.8637], ["Sc", 0.1735, 0.1732, 0.9411], ["O", 0.5828, 0.5018, 0.8458], ["O", 0.3851, 0.0091, 0.908], ["O", 0.6651, 0.8304, 0.9582], ["Sc", 0.5306, 0.5515, 0.7482], ["O", 0.1208, 0.7511, 0.8211], ["O", 0.837, 0.6344, 0.9568], ["Sc", 0.2885, 0.969, 0.8155], ["Sc", 0.1864, 0.4971, 0.9326], ["O", 0.1893, 0.3227, 0.6721], ["O", 0.1608, 0.0924, 0.7313], ["O", 0.6851, 0.2424, 0.8025], ["Sc", 0.8101, 0.0014, 0.9365], ["O", 0.4274, 0.9291, 0.7959], ["O", 0.3619, 0.6173, 0.7842], ["O", 0.6748, 0.3199, 0.9566], ["O", 0.5446, 0.7245, 0.7302], ["Sc", 0.3473, 0.1185, 0.879], ["Sc", 0.3468, 0.9899, 0.6981], ["P", 0.0444, 0.693, 0.7906], ["Sc", 0.8046, 0.0122, 0.7545], ["O", 0.4967, 0.3073, 0.9054], ["O", 0.3543, 0.8216, 0.7237], ["O", 0.9879, 0.5765, 0.7254], ["O", 0.9907, 0.5033, 0.6733], ["O", 0.5167, 0.3202, 0.779], ["O", 0.9341, 0.2827, 0.7671], ["Sc", 0.0133, 0.6737, 0.9331], ["Sc", 0.1643, 0.6506, 0.7001], ["O", 0.944, 0.0005, 0.7848], ["O", 0.1563, 0.4608, 0.7288], ["O", 0.8276, 0.1652, 0.6694], ["O", 0.8051, 0.4876, 0.8475], ["O", 0.8429, 0.4545, 0.9021], ["O", 0.0347, 0.1475, 0.8545], ["Sc", 0.5859, 0.3405, 0.8206], ["O", 0.1811, 0.8282, 0.6766], ["O", 0.6582, 0.872, 0.7881], ["O", 0.3234, 0.6626, 0.6728], ["O", 0.4867, 0.9976, 0.9609], ["Sc", 0.8186, 0.0862, 0.8688], ["O", 0.0101, 0.496, 0.9563], ["Sc", 0.0491, 0.9311, 0.7572], ["O", 0.9077, 0.6976, 0.7897], ["Sc", 0.4593, 0.8154, 0.7629], ["O", 0.4435, 0.1453, 0.7311], ["O", 0.6653, 0.5525, 0.718], ["O", 0.2199, 0.3096, 0.7768], ["Sc", 0.488, 0.1578, 0.9388], ["O", 0.9946, 0.0197, 0.9578], ["Sc", 0.1847, 0.2935, 0.7134], ["Sc", 0.4552, 0.4478, 0.8829], ["O", 0.8468, 0.2939, 0.8599], ["O", 0.6649, 0.386, 0.6698], ["O", 0.0415, 0.3427, 0.9066], ["Sc", 0.6166, 0.2144, 0.7572], ["O", 0.7394, 0.9664, 0.7066], ["O", 0.3733, 0.1668, 0.674], ["O", 0.0215, 0.544, 0.7873], ["O", 0.186, 0.3459, 0.96], ["P", 0.8843, 0.4422, 0.8691], ["Sc", 0.5178, 0.665, 0.9329], ["Sc", 0.7847, 0.7891, 0.7981], ["O", 0.1702, 0.8191, 0.958], ["P", 0.8678, 0.0799, 0.6896], ["O", 0.3333, 0.1645, 0.9608], ["Sc", 0.0189, 0.9648, 0.8741], ["Sc", 0.8615, 0.3006, 0.9311], ["O", 0.6395, 0.0454, 0.7573], ["Sc", 0.1686, 0.4594, 0.7754], ["O", 0.4979, 0.8128, 0.9026], ["O", 0.0419, 0.5296, 0.863], ["O", 0.4963, 0.6961, 0.8538], ["O", 0.6057, 0.6036, 0.7904]]}, "structure_after_r2scan": {"lattice_angstrom": [[9.567, 5.524, 0.0], [-9.567, 5.524, 0.0], [0.0, 0.0, 44.451]], "sites_fractional": [["Ga", 0.9953, 0.4966, 0.6326], ["Ga", 0.1633, 0.8306, 0.6339], ["Ga", 0.9917, 0.0005, 0.6314], ["Ga", 0.1659, 0.3328, 0.6318], ["Ga", 0.3284, 0.6663, 0.6324], ["Ga", 0.3303, 0.1645, 0.6334], ["Ga", 0.498, 0.5007, 0.624], ["Ga", 0.6557, 0.8256, 0.6291], ["Ga", 0.4945, 0.9995, 0.6329], ["Ga", 0.6641, 0.3377, 0.6303], ["Ga", 0.8341, 0.6679, 0.6305], ["Ga", 0.8292, 0.1669, 0.628], ["N", 0.1614, 0.6646, 0.6174], ["N", 0.3286, 0.9983, 0.6177], ["N", 0.1628, 0.1631, 0.6178], ["N", 0.3313, 0.502, 0.6164], ["N", 0.4932, 0.8333, 0.6163], ["N", 0.4928, 0.3306, 0.6159], ["N", 0.667, 0.6647, 0.6149], ["N", 0.8248, 0.9956, 0.616], ["N", 0.6613, 0.1679, 0.6173], ["N", 0.8332, 0.5016, 0.616], ["N", 0.0003, 0.8379, 0.6178], ["N", 0.9995, 0.333, 0.6166], ["Ga", 0.1656, 0.6667, 0.5737], ["Ga", 0.3323, 0.9992, 0.5739], ["Ga", 0.1666, 0.1659, 0.5736], ["Ga", 0.3315, 0.5007, 0.5723], ["Ga", 0.4983, 0.8337, 0.573], ["Ga", 0.4986, 0.3311, 0.5721], ["Ga", 0.6684, 0.6674, 0.5714], ["Ga", 0.8326, 0.9992, 0.5723], ["Ga", 0.6647, 0.1661, 0.573], ["Ga", 0.8342, 0.5006, 0.5728], ["Ga", 0.0014, 0.8346, 0.5736], ["Ga", 0.0008, 0.3347, 0.5729], ["N", 0.0, 0.5, 0.5584], ["N", 0.1667, 0.8333, 0.5584], ["N", 0.0, 0.0, 0.5584], ["N", 0.1667, 0.3333, 0.5584], ["N", 0.3333, 0.6667, 0.5584], ["N", 0.3333, 0.1667, 0.5584], ["N", 0.5, 0.5, 0.5584], ["N", 0.6667, 0.8333, 0.5584], ["N", 0.5, 0.0, 0.5584], ["N", 0.6667, 0.3333, 0.5584], ["N", 0.8333, 0.6667, 0.5584], ["N", 0.8333, 0.1667, 0.5584], ["Ga", 0.0, 0.5, 0.5144], ["Ga", 0.1667, 0.8333, 0.5144], ["Ga", 0.0, 0.0, 0.5144], ["Ga", 0.1667, 0.3333, 0.5144], ["Ga", 0.3333, 0.6667, 0.5144], ["Ga", 0.3333, 0.1667, 0.5144], ["Ga", 0.5, 0.5, 0.5144], ["Ga", 0.6667, 0.8333, 0.5144], ["Ga", 0.5, 0.0, 0.5144], ["Ga", 0.6667, 0.3333, 0.5144], ["Ga", 0.8333, 0.6667, 0.5144], ["Ga", 0.8333, 0.1667, 0.5144], ["N", 0.1667, 0.6667, 0.5], ["N", 0.3333, 1.0, 0.5], ["N", 0.1667, 0.1667, 0.5], ["N", 0.3333, 0.5, 0.5], ["N", 0.5, 0.8333, 0.5], ["N", 0.5, 0.3333, 0.5], ["N", 0.6667, 0.6667, 0.5], ["N", 0.8333, 1.0, 0.5], ["N", 0.6667, 0.1667, 0.5], ["N", 0.8333, 0.5, 0.5], ["N", 0.0, 0.8333, 0.5], ["N", 1.0, 0.3333, 0.5], ["Ga", 0.1667, 0.6667, 0.4559], ["Ga", 0.3333, 1.0, 0.4559], ["Ga", 0.1667, 0.1667, 0.4559], ["Ga", 0.3333, 0.5, 0.4559], ["Ga", 0.5, 0.8333, 0.4559], ["Ga", 0.5, 0.3333, 0.4559], ["Ga", 0.6667, 0.6667, 0.4559], ["Ga", 0.8333, 1.0, 0.4559], ["Ga", 0.6667, 0.1667, 0.4559], ["Ga", 0.8333, 0.5, 0.4559], ["Ga", 0.0, 0.8333, 0.4559], ["Ga", 1.0, 0.3333, 0.4559], ["N", 0.0, 0.5, 0.4415], ["N", 0.1667, 0.8333, 0.4415], ["N", 0.0, 0.0, 0.4415], ["N", 0.1667, 0.3333, 0.4415], ["N", 0.3333, 0.6667, 0.4415], ["N", 0.3333, 0.1667, 0.4415], ["N", 0.5, 0.5, 0.4415], ["N", 0.6667, 0.8333, 0.4415], ["N", 0.5, 0.0, 0.4415], ["N", 0.6667, 0.3333, 0.4415], ["N", 0.8333, 0.6667, 0.4415], ["N", 0.8333, 0.1667, 0.4415], ["Ga", 0.0, 0.5, 0.3975], ["Ga", 0.1667, 0.8333, 0.3975], ["Ga", 0.0, 0.0, 0.3975], ["Ga", 0.1667, 0.3333, 0.3975], ["Ga", 0.3333, 0.6667, 0.3975], ["Ga", 0.3333, 0.1667, 0.3975], ["Ga", 0.5, 0.5, 0.3975], ["Ga", 0.6667, 0.8333, 0.3975], ["Ga", 0.5, 0.0, 0.3975], ["Ga", 0.6667, 0.3333, 0.3975], ["Ga", 0.8333, 0.6667, 0.3975], ["Ga", 0.8333, 0.1667, 0.3975], ["N", 0.1667, 0.6667, 0.3831], ["N", 0.3333, 1.0, 0.3831], ["N", 0.1667, 0.1667, 0.3831], ["N", 0.3333, 0.5, 0.3831], ["N", 0.5, 0.8333, 0.3831], ["N", 0.5, 0.3333, 0.3831], ["N", 0.6667, 0.6667, 0.3831], ["N", 0.8333, 1.0, 0.3831], ["N", 0.6667, 0.1667, 0.3831], ["N", 0.8333, 0.5, 0.3831], ["N", 0.0, 0.8333, 0.3831], ["N", 1.0, 0.3333, 0.3831], ["H", 0.3333, 1.0, 0.3601], ["H", 0.1667, 0.1667, 0.3601], ["H", 0.3333, 0.5, 0.3601], ["H", 0.5, 0.8333, 0.3601], ["H", 0.6667, 0.6667, 0.3601], ["H", 0.6667, 0.1667, 0.3601], ["H", 0.8333, 0.5, 0.3601], ["H", 0.0, 0.8333, 0.3601], ["H", 1.0, 0.3333, 0.3601], ["Ga", 0.0047, 0.4997, 0.9986], ["Ga", 0.1707, 0.835, 0.9995], ["Ga", 0.0004, 0.0015, 0.999], ["Ga", 0.171, 0.3374, 0.0011], ["Ga", 0.339, 0.6684, 1.0], ["Ga", 0.3355, 0.1664, 0.0021], ["Ga", 0.5048, 0.5006, 0.0007], ["Ga", 0.6694, 0.833, 0.0003], ["Ga", 0.503, 1.0, 0.002], ["Ga", 0.6732, 0.3322, 0.9998], ["Ga", 0.836, 0.6647, 0.9984], ["Ga", 0.8387, 0.1682, 0.0027], ["N", 0.1704, 0.6666, 0.0138], ["N", 0.3344, 0.9994, 0.0154], ["N", 0.1679, 0.1674, 0.0145], ["N", 0.3397, 0.5029, 0.0148], ["N", 0.5036, 0.8334, 0.015], ["N", 0.506, 0.3339, 0.0143], ["N", 0.6727, 0.6678, 0.0144], ["N", 0.8352, 0.9985, 0.0151], ["N", 0.67, 0.1673, 0.0153], ["N", 0.8381, 0.4995, 0.0138], ["N", 0.0016, 0.834, 0.0129], ["N", 0.0053, 0.3372, 0.0153], ["Ga", 0.1669, 0.6663, 0.0578], ["Ga", 0.3328, 0.9993, 0.0588], ["Ga", 0.1662, 0.1665, 0.0584], ["Ga", 0.3343, 0.5007, 0.0585], ["Ga", 0.5004, 0.833, 0.0586], ["Ga", 0.5013, 0.3337, 0.0584], ["Ga", 0.6681, 0.6671, 0.0581], ["Ga", 0.8336, 0.9993, 0.0586], ["Ga", 0.6669, 0.1671, 0.0588], ["Ga", 0.8343, 0.5001, 0.0578], ["Ga", 0.9999, 0.8334, 0.0575], ["Ga", 0.0011, 0.3348, 0.0587], ["N", 0.0, 0.5, 0.0728], ["N", 0.1667, 0.8333, 0.0728], ["N", 0.0, 0.0, 0.0728], ["N", 0.1667, 0.3333, 0.0728], ["N", 0.3333, 0.6667, 0.0728], ["N", 0.3333, 0.1667, 0.0728], ["N", 0.5, 0.5, 0.0728], ["N", 0.6667, 0.8333, 0.0728], ["N", 0.5, 0.0, 0.0728], ["N", 0.6667, 0.3333, 0.0728], ["N", 0.8333, 0.6667, 0.0728], ["N", 0.8333, 0.1667, 0.0728], ["Ga", 0.0, 0.5, 0.1169], ["Ga", 0.1667, 0.8333, 0.1169], ["Ga", 0.0, 0.0, 0.1169], ["Ga", 0.1667, 0.3333, 0.1169], ["Ga", 0.3333, 0.6667, 0.1169], ["Ga", 0.3333, 0.1667, 0.1169], ["Ga", 0.5, 0.5, 0.1169], ["Ga", 0.6667, 0.8333, 0.1169], ["Ga", 0.5, 0.0, 0.1169], ["Ga", 0.6667, 0.3333, 0.1169], ["Ga", 0.8333, 0.6667, 0.1169], ["Ga", 0.8333, 0.1667, 0.1169], ["N", 0.1667, 0.6667, 0.1313], ["N", 0.3333, 1.0, 0.1313], ["N", 0.1667, 0.1667, 0.1313], ["N", 0.3333, 0.5, 0.1313], ["N", 0.5, 0.8333, 0.1313], ["N", 0.5, 0.3333, 0.1313], ["N", 0.6667, 0.6667, 0.1313], ["N", 0.8333, 1.0, 0.1313], ["N", 0.6667, 0.1667, 0.1313], ["N", 0.8333, 0.5, 0.1313], ["N", 0.0, 0.8333, 0.1313], ["N", 1.0, 0.3333, 0.1313], ["Ga", 0.1667, 0.6667, 0.1753], ["Ga", 0.3333, 1.0, 0.1753], ["Ga", 0.1667, 0.1667, 0.1753], ["Ga", 0.3333, 0.5, 0.1753], ["Ga", 0.5, 0.8333, 0.1753], ["Ga", 0.5, 0.3333, 0.1753], ["Ga", 0.6667, 0.6667, 0.1753], ["Ga", 0.8333, 1.0, 0.1753], ["Ga", 0.6667, 0.1667, 0.1753], ["Ga", 0.8333, 0.5, 0.1753], ["Ga", 0.0, 0.8333, 0.1753], ["Ga", 1.0, 0.3333, 0.1753], ["N", 0.0, 0.5, 0.1897], ["N", 0.1667, 0.8333, 0.1897], ["N", 0.0, 0.0, 0.1897], ["N", 0.1667, 0.3333, 0.1897], ["N", 0.3333, 0.6667, 0.1897], ["N", 0.3333, 0.1667, 0.1897], ["N", 0.5, 0.5, 0.1897], ["N", 0.6667, 0.8333, 0.1897], ["N", 0.5, 0.0, 0.1897], ["N", 0.6667, 0.3333, 0.1897], ["N", 0.8333, 0.6667, 0.1897], ["N", 0.8333, 0.1667, 0.1897], ["Ga", 0.0, 0.5, 0.2337], ["Ga", 0.1667, 0.8333, 0.2337], ["Ga", 0.0, 0.0, 0.2337], ["Ga", 0.1667, 0.3333, 0.2337], ["Ga", 0.3333, 0.6667, 0.2337], ["Ga", 0.3333, 0.1667, 0.2337], ["Ga", 0.5, 0.5, 0.2337], ["Ga", 0.6667, 0.8333, 0.2337], ["Ga", 0.5, 0.0, 0.2337], ["Ga", 0.6667, 0.3333, 0.2337], ["Ga", 0.8333, 0.6667, 0.2337], ["Ga", 0.8333, 0.1667, 0.2337], ["N", 0.1667, 0.6667, 0.2481], ["N", 0.3333, 1.0, 0.2481], ["N", 0.1667, 0.1667, 0.2481], ["N", 0.3333, 0.5, 0.2481], ["N", 0.5, 0.8333, 0.2481], ["N", 0.5, 0.3333, 0.2481], ["N", 0.6667, 0.6667, 0.2481], ["N", 0.8333, 1.0, 0.2481], ["N", 0.6667, 0.1667, 0.2481], ["N", 0.8333, 0.5, 0.2481], ["N", 0.0, 0.8333, 0.2481], ["N", 1.0, 0.3333, 0.2481], ["H", 0.3333, 1.0, 0.2711], ["H", 0.1667, 0.1667, 0.2711], ["H", 0.3333, 0.5, 0.2711], ["H", 0.5, 0.8333, 0.2711], ["H", 0.6667, 0.6667, 0.2711], ["H", 0.6667, 0.1667, 0.2711], ["H", 0.8333, 0.5, 0.2711], ["H", 0.0, 0.8333, 0.2711], ["H", 1.0, 0.3333, 0.2711], ["O", 0.3537, 0.8022, 0.8599], ["Sc", 0.8204, 0.528, 0.6966], ["Sc", 0.0375, 0.1435, 0.8037], ["Sc", 0.6249, 0.0136, 0.8085], ["Sc", 0.5178, 0.314, 0.7021], ["O", 0.9688, 0.1818, 0.7146], ["O", 0.854, 0.8149, 0.844], ["O", 0.1878, 0.135, 0.8985], ["O", 0.1843, 0.6825, 0.9113], ["O", 0.1762, 0.0502, 0.792], ["O", 0.4811, 0.9811, 0.6742], ["Sc", 0.3028, 0.187, 0.7577], ["O", 0.8514, 0.1729, 0.9622], ["O", 0.6104, 0.9596, 0.8562], ["Sc", 0.1534, 0.751, 0.87], ["P", 0.4929, 0.8202, 0.8698], ["Sc", 0.7814, 0.648, 0.8689], ["O", 0.3822, 0.3636, 0.7271], ["O", 0.9386, 0.0041, 0.6733], ["Sc", 0.8822, 0.3195, 0.8081], ["O", 0.1505, 0.7911, 0.7698], ["O", 0.5323, 0.5177, 0.9596], ["O", 0.8416, 0.6908, 0.6714], ["O", 0.8625, 0.9629, 0.8959], ["O", 0.8312, 0.1157, 0.8173], ["Sc", 0.7378, 0.7524, 0.6978], ["O", 0.7224, 0.3334, 0.7242], ["O", 0.3559, 0.6744, 0.9578], ["O", 0.761, 0.1258, 0.9082], ["O", 0.4283, 0.1747, 0.8381], ["O", 0.6448, 0.611, 0.904], ["Sc", 0.4613, 0.585, 0.8184], ["O", 0.8408, 0.8199, 0.7362], ["Sc", 0.9263, 0.3695, 0.7247], ["O", 0.9789, 0.7462, 0.8917], ["O", 0.6068, 0.7635, 0.6678], ["O", 0.3558, 0.5156, 0.9089], ["O", 0.197, 0.9544, 0.8596], ["Sc", 0.3498, 0.8447, 0.9341], ["O", 0.0812, 0.3499, 0.8161], ["Sc", 0.6627, 0.4853, 0.9355], ["O", 0.3219, 0.4236, 0.8469], ["Sc", 0.4886, 0.8217, 0.6941], ["Sc", 0.1269, 0.3529, 0.8605], ["Sc", 0.1768, 0.1816, 0.9405], ["O", 0.5958, 0.5149, 0.845], ["O", 0.3899, 0.0126, 0.9081], ["O", 0.6692, 0.8335, 0.9585], ["Sc", 0.5237, 0.5541, 0.747], ["O", 0.1154, 0.7587, 0.8239], ["O", 0.8384, 0.6348, 0.9569], ["Sc", 0.2802, 0.9799, 0.8167], ["Sc", 0.1905, 0.5005, 0.9314], ["O", 0.1927, 0.3328, 0.6712], ["O", 0.1748, 0.0221, 0.7288], ["O", 0.6743, 0.2348, 0.803], ["Sc", 0.8126, 0.0037, 0.9365], ["O", 0.4152, 0.9286, 0.7987], ["O", 0.3504, 0.6009, 0.7823], ["O", 0.6752, 0.3225, 0.9566], ["O", 0.5523, 0.7459, 0.7338], ["Sc", 0.352, 0.127, 0.8801], ["Sc", 0.3124, 0.9893, 0.7003], ["P", 0.0488, 0.691, 0.7935], ["Sc", 0.7398, 0.9252, 0.7532], ["O", 0.4982, 0.3139, 0.9052], ["O", 0.3376, 0.8167, 0.724], ["O", 0.9758, 0.5755, 0.7256], ["O", 0.9804, 0.4971, 0.6737], ["O", 0.4915, 0.288, 0.7784], ["O", 0.9217, 0.3038, 0.7654], ["Sc", 0.0158, 0.6745, 0.9337], ["Sc", 0.1556, 0.6509, 0.7004], ["O", 0.9069, 0.961, 0.7823], ["O", 0.1501, 0.4731, 0.7275], ["O", 0.8336, 0.1666, 0.6698], ["O", 0.8171, 0.4912, 0.8469], ["O", 0.8508, 0.4547, 0.901], ["O", 0.0327, 0.1383, 0.8516], ["Sc", 0.5769, 0.3427, 0.8181], ["O", 0.1674, 0.8218, 0.6755], ["O", 0.6287, 0.834, 0.7948], ["O", 0.3187, 0.6658, 0.6735], ["O", 0.489, 0.0023, 0.9612], ["Sc", 0.8212, 0.0865, 0.8685], ["O", 0.0123, 0.4966, 0.956], ["Sc", 0.0298, 0.8942, 0.7568], ["O", 0.914, 0.6997, 0.7889], ["Sc", 0.4188, 0.8072, 0.7646], ["O", 0.4457, 0.1432, 0.7299], ["O", 0.646, 0.5475, 0.7144], ["O", 0.1693, 0.2706, 0.7662], ["Sc", 0.4901, 0.1613, 0.9389], ["O", 0.9989, 0.0259, 0.9574], ["Sc", 0.1881, 0.3215, 0.7133], ["Sc", 0.462, 0.4614, 0.8812], ["O", 0.858, 0.2958, 0.8587], ["O", 0.6596, 0.384, 0.6691], ["O", 0.0483, 0.342, 0.9054], ["Sc", 0.6097, 0.2018, 0.7571], ["O", 0.7414, 0.9679, 0.7062], ["O", 0.361, 0.1667, 0.6743], ["O", 0.0246, 0.5431, 0.7925], ["O", 0.1863, 0.3504, 0.96], ["P", 0.8955, 0.4443, 0.8682], ["Sc", 0.5208, 0.6676, 0.9336], ["Sc", 0.7788, 0.7706, 0.8028], ["O", 0.1729, 0.8216, 0.9582], ["P", 0.8737, 0.0807, 0.6901], ["O", 0.3342, 0.1686, 0.9604], ["Sc", 0.0237, 0.9675, 0.8745], ["Sc", 0.8684, 0.3032, 0.9303], ["O", 0.6195, 0.0186, 0.7597], ["Sc", 0.15, 0.4421, 0.7742], ["O", 0.5052, 0.8204, 0.9045], ["O", 0.0532, 0.5312, 0.8626], ["O", 0.5144, 0.7034, 0.8569], ["O", 0.6009, 0.5813, 0.7886]]}, "definitions": "The barrier for holes is the channel's valence edge less the insulator's, and that for electrons is the insulator's conduction edge less the channel's. By our own rule, the glass's valence edge passes over one filled level for every 20 anions, which in oxides usually puts it 0.2 to 0.7 eV under the highest, and with nitrogen can put it further. Its conduction edge passes over up to as many empty levels that are spread over fewer than ten atoms.", "run_times": ["r²SCAN and HSE06 on the channel's crystal (4 atoms): 11 s on 16 vCPUs (Intel Xeon).", "melt, quench and vibrations of the glass with PET-MAD, 6 runs (104 atoms): 1,807 to 1,919 s each on 4 vCPUs (AMD EPYC).", "r²SCAN relaxation of the glass in the DFT code, 6 runs (104 atoms): 83 to 301 s each on 16 vCPUs (AMD EPYC, Intel Xeon).", "levels of the glass in the DFT code, once with HSE06 and twice with dielectric-dependent PBE0, 6 runs (104 atoms): 237 to 452 s each on 16 vCPUs (AMD EPYC, Intel Xeon).", "melt and quench of the insulator on the channel with PET-MAD, 10 runs (286 atoms): 876 to 4,459 s each on 16 vCPUs (AMD EPYC, Intel Xeon).", "r²SCAN relaxation of the stack in the DFT code, 10 runs (376 atoms): 408 to 824 s each on 16 vCPUs (AMD EPYC, Intel Xeon)."]}